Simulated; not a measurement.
{"formula": "Ti2Ni2GaBi", "space_group": "I-42d", "property": "dielectric response", "method": {"name": "r²SCAN perturbation theory, at 0 K", "program": "dft", "known_error": "In our tests of r²SCAN on salts of Pb or Bi, without spin–orbit coupling, the static permittivity was typically 17% from the measured one and up to 68% (12 crystals), and the electronic permittivity was typically 26% too low where it was over 10 (6 crystals)."}, "notes": ["The indices and the reflectance, at normal incidence, hold well below the gap and above the vibrations, and the polarisability is by Clausius and Mossotti's relation. A single permittivity is a mean over directions, and the single index and the reflectance follow from the mean electronic permittivity. The principal indices are listed lowest first, and the birefringence is their spread.", "Tensors have x along a and y in the plane of a and b, and a Born tensor is that of the atom at its site's listed position, with a row for each direction of the field.", "The listed frequencies are harmonic, at Γ and transverse, with each degenerate set given once. Stability away from Γ wasn't calculated.", "The static permittivity is for a cell that keeps its shape, so it leaves out any part from a piezoelectric strain.", "The remaining notes are on the crystal's structure and ground state.", "Without spin–orbit coupling, the gap in r²SCAN of a compound of Pb, Bi or Po can be far wider than the real one, as it is in PbTe and Bi₂Te₃."], "caution": "Some of these results are doubtful; see the notes after them.", "values": {"static_permittivity": 29.6, "electronic_permittivity": 22.6, "ionic_permittivity": 7.01, "refractive_index": 4.75, "principal_refractive_indices": [4.749, 4.749, 4.76], "birefringence": 0.011, "reflectance_below_the_gap": 0.426, "electronic_polarisability_Å3_per_formula_unit": 21.0, "static_permittivity_tensor": [[29.4, 0, 0], [0, 29.4, 0], [0, 0, 29.9]], "electronic_permittivity_tensor": [[22.6, 0, 0], [0, 22.6, 0], [0, 0, 22.7]], "born_charges_e": [{"site": "Ti", "mean": 2.76, "tensor": [[2.96, 0.55, 0], [0.54, 2.56, 0], [0, 0, 2.77]]}, {"site": "Ni", "mean": -3.93, "tensor": [[-3.92, 0, 0], [0, -3.93, -0.15], [0, -0.41, -3.93]]}, {"site": "Ga", "mean": 1.07, "tensor": [[1.11, 0.11, 0], [-0.11, 1.11, 0], [0, 0, 0.99]]}, {"site": "Bi", "mean": 1.26, "tensor": [[1.23, -0.18, 0], [0.18, 1.23, 0], [0, 0, 1.32]]}], "infrared_active_frequencies_cm-1": [90, 111, 127, 137, 184, 199, 211, 220, 228, 233, 238, 266, 280, 286], "permittivity_that_each_adds": [0.02, 0.01, 0.09, 0.02, 0.26, 0.05, 0.28, 0.05, 1.22, 0.53, 1.69, 1.07, 0.0, 1.71], "other_optical_frequencies_cm-1": [93, 160, 209, 216, 221, 231, 237, 255, 272], "highest_polar_longitudinal_frequency_cm-1": 307}, "structure": {"cell": {"a": 5.861, "c": 11.673}, "sites": [["Ti", "8c", 0, 0, 0.24], ["Ni", "8d", 0.2344, 0.25, 0.125], ["Ga", "4a", 0, 0, 0], ["Bi", "4b", 0, 0, 0.5]], "relaxed_in": "r²SCAN", "starting_structure": "a calculated one from the Open Quantum Materials Database"}, "ground_state": {"method": "r²SCAN", "program": "dft", "energy_above_hull_meV_per_atom": 0, "magnetic_order": "none"}, "notes_on_the_results": {"notes": ["The k-mesh may be coarse for the vibrations. It wasn't refined further, since a small error in their forces would change the static permittivity by under 4%.", "The least direct gap is only 0.54 eV in r²SCAN, whose gaps are usually too narrow, and spin–orbit coupling is left out, so the electronic permittivity and the figures that follow from it may be far off.", "Of the 7.01 that the ions add to the mean permittivity, 1.71 comes from the vibration at 286 cm⁻¹ (kinetic energy 78% Ti and 15% Ni), 1.69 from that at 238 cm⁻¹ (47% Ni, 40% Ti and 11% Bi) and 1.22 from that at 228 cm⁻¹ (61% Ni and 36% Ga). The lowest vibration that adds 0.1 or more is at 184 cm⁻¹ (56% Ni and 42% Ti), and adds 0.26. The polar vibrations' mean frequency, weighted by what each adds and taken over inverse squares, is 239 cm⁻¹.", "The lowest optical vibration's kinetic energy is 77% Bi and 12% Ti, and the highest one's 78% Ti and 15% Ni."]}, "run_times": {"this_property": ["r²SCAN DFPT Γ-point phonons, permittivity and Born charges with their ground state (12 atoms, 200 k-points, further k-points of its own for the field's response): 2.2 min on 16 vCPUs (Intel Xeon)."]}}